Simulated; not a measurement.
{"formula": "CsK2CdH5", "space_group": "I4/mcm", "property": "Bader charges", "method": {"name": "r²SCAN, with Bader's analysis of the density", "program": "our DFT code", "known_error": "In our tests on over 100 crystals, our DFT code's and VASP's mean charges of an element differed by 0.01 e in the median, and by about 0.3 e at most, in perchlorates, where our DFT code's match a calculation with all the electrons."}, "notes": ["Sites are numbered by element in the order of the structure's list, and are given only where an element's atoms differ by 0.05 e or more.", "A Bader charge is not an oxidation state: in a salt it's usually smaller, and in an alloy it also counts how the atoms share the space.", "Our own script averages the atoms' charges, and gives any maximum of the density on a bond between two like atoms of a non-metal or metalloid to those atoms.", "The remaining notes are on the crystal's structure and ground state.", "The gap in r²SCAN is typically 20 to 30% too narrow, by our tests."], "values": {"mean_charges_e": {"Cs": 0.76, "K": 0.81, "Cd": 0.51, "H": -0.58}, "charges_of_unlike_sites_e": {"H1": -0.77, "H2": -0.53}, "mean_basin_volumes_Å3": {"Cs": 38.0, "K": 23.2, "Cd": 25.0, "H": 15.2}}, "structure": {"cell": {"a": 7.842, "c": 12.077}, "sites": [["Cs", "4a", 0, 0, 0.25], ["K", "8h", 0.1809, 0.6809, 0], ["Cd", "4b", 0, 0.5, 0.25], ["H", "4c", 0, 0, 0], ["H", "16l", 0.1288, 0.6288, 0.3455]], "relaxed_in": "r²SCAN", "starting_structure": "a calculated one from the Alexandria database"}, "ground_state": {"method": "r²SCAN", "program": "our DFT code", "energy_above_hull_meV_per_atom": 6, "magnetic_order": "none"}, "run_times": {"this_property": ["Our DFT code, r²SCAN single point with Bader charges (18 atoms, 5×5×5 k-mesh): 19 s on 4 vCPUs (Intel Xeon)."]}}